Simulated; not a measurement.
{"fragment": "RuO4", "formula": "RuO4", "covered_by": "Ru*, 24 in the cell, or 22.3 a nm²", "face": "RuAl(100)", "about": "Part of a network of reactions for the thermal atomic layer deposition of RuAl on itself. The slab was cut from the crystal at rev-vdW-DF2's lattice (a = 2.993 Å), and is 8.8 Å thick, with its lowest 57% of atoms held and Al outermost. In rev-vdW-DF2 it had the lowest surface energy of 8 endings of 5 low-index faces that aren't polar, each in its smallest cell, at chemical potentials midway between those of the film's equilibria with its two neighbouring solids. In rev-vdW-DF2's tests of this slab with Cl, CO and an adatom, a finer k-mesh than the energies' moved an energy of adsorption by up to 0.02 eV (0.9%), a wider cell (where the site was the same) by 0.02 eV (0.9%), and more held layers by 0.02 eV (1.2%), where the percentages are of those energies' mean size.", "method": "Plane-wave PAW DFT in our DFT code. rev-vdW-DF2 made the structures and vibrations, from starts that learned potentials proposed, and r²SCAN+rVV10, optB88-vdW and RPBE are single points on those structures. optB88-vdW is close kin to rev-vdW-DF2, so their agreement shows little. RPBE has no dispersion, so it binds large fragments too weakly, to the slab and to each other. A star marks what is adsorbed. Energies are electronic, with no zero-point energy unless they say so. PET-MAD ran with D3 dispersion. The slab is Al48Ru36, with its lowest 48 atoms held, in a cell of 1.07 nm² by 27.5 Å, with a dipole correction. Its k-mesh is 2×2 shifted for structures and 3×3 for energies, which are extrapolated from a Gaussian smearing of 0.2 eV. Each energy had a search for lower electronic states. rev-vdW-DF2's also tested for a magnet, and the other methods have spin only where it found one. In a bond or a structure the slab's atoms are marked (s) and the layer's (l), and z is from the slab's highest atom under the layer alone. Atoms count as bonded within 1.22 times the sum of their covalent radii plus 0.1 Å, and hollows of different stacking aren't told apart. Wavenumbers are with the slab held still, so by the reduced mass the stretch of a bond to one of its atoms is too low, by up to about half where that atom is much the lighter. The layer is held still too, so the stretch of a heavy atom's bond to one of its light atoms can be several times too low. The layer serves as the surface. Its atoms stay near their places in the lowest arrangement found in which all touch the slab, and none of the slab's moves by over about 1.8 Å. Each energy is taken against that layer alone. Whatever the equation names is added to the whole layer. Whether such a layer would form, or last at a process's temperature, isn't tested here.", "the_layer_alone_in_rev-vdW-DF2": {"copies_by_their_bonds": {"Ru to 4 Al and 1 Ru": 12, "Ru to 1 Al": 12}, "contacts_of_bonding_length_between_copies": {"Ru–Ru": 96}}, "known_errors": ["Against 9 binding energies of H, O and small molecules on Ru, Rh and Ir, derived from measurements, the mean absolute error was 0.33 eV (29% of the mean size) in rev-vdW-DF2, 0.49 (43%) in r²SCAN+rVV10, 0.33 (29%) in optB88-vdW and 0.29 (25%) in RPBE. In rev-vdW-DF2, all of them were too strong. RPBE's error is mostly that of NH₃ and two alkanes, which it binds too weakly or not at all. In rev-vdW-DF2, 7 differences between them of over 0.2 eV (0.61 on average) were 25% off, and 100% had the right sign. So rev-vdW-DF2 missed our pass mark (0.2 eV and 25%, with differences under 50% off and 85% right in sign). Trends between faces are barely tested. No measured case had a halogen, a precursor or a large ligand, or was on Mo or a compound.", "In all 26 whole reactions that were checked against tabulated enthalpies (of metal halides, carbonyls and RuO₄), all four methods put the way from the gaseous precursor to the film too far uphill, by a mean 1.6 to 1.9 eV a molecule (47% to 57% of the mean size). Their spread doesn't show this error, and how it's shared among the steps is unknown.", "That check is of clean faces. Among spectators only two values were checked, water's binding among O on Ru and CO's barrier to burning among O on Rh (with 0.44 of a layer, against the measured 0.5), and the mean absolute error was 0.18 eV (20% of the mean size) in rev-vdW-DF2, 0.33 (37%) in r²SCAN+rVV10, 0.18 (21%) in optB88-vdW and 0.27 (30%) in RPBE. These are too few for a pass.", "A lower arrangement may exist. A fragment that is no step's reactant has seldom had such a start.", "Of 161 random states and tops on covered faces, a search twice as long from another seed found one lower by over 0.1 eV for 29 (18%), by 1.12 eV at most, and only a higher one for 25. It found one for 1 of the 2 that had none.", "In 14 random cases with no spin in the narrower cells, VASP's r²SCAN+rVV10 gave the saddles' heights over their two ends within 0.008 eV of this program's on average (1.0% of their mean size), and 0.04 eV at worst."], "search": "The learned potential PET-MAD relaxed 112 starts, and then 96 changes to the lowest. The starts brought the free molecule down onto the layer, and as that could bond its centre to the surface, 72 more were docked. Another learned potential relaxed the lowest again, with more starts. DFT relaxed 3 of the proposed structures.", "reaction": "RuO4(g) → RuO4*", "its_energy_eV": {"covered": {"rev-vdW-DF2": -8.45, "r²SCAN+rVV10": -9.05, "optB88-vdW": -8.4, "RPBE": -6.67, "range": "2.38 eV, 29% of their mean size (0.65 eV without RPBE)", "signs": "agree"}, "clean": {"rev-vdW-DF2": -7.87, "r²SCAN+rVV10": -8.28, "optB88-vdW": -8.34, "RPBE": -6.24}}, "rise_from_the_clean_face_eV": {"rev-vdW-DF2": -0.58, "r²SCAN+rVV10": -0.77, "optB88-vdW": -0.06, "RPBE": -0.43, "range": "0.71 eV, 154% of their mean size (0.71 eV without RPBE)", "signs": "agree"}, "in_rev-vdW-DF2": {"bonded": "Ru to 5 Ru; O to 1 Ru (×4)", "bonded_on_the_clean_face": "Ru to 2 Al and 2 Ru; O to 2 Al (×4)", "bonds_to_the_slab_Å": {"Ru1–Ru(l)": [2.77, 2.77, 2.77, 2.77, 3.14], "O2–Ru(l)": [1.81], "O3–Ru(l)": [1.81], "O4–Ru(l)": [1.81], "O5–Ru(l)": [1.81]}, "own_bonds_Å": {"Ru1–O2": 1.96, "Ru1–O3": 1.96, "Ru1–O4": 1.96, "Ru1–O5": 1.96}, "bader_charge_e": -1.86, "bader_charges_e": {"Ru1": 1.17, "O2": -0.76, "O3": -0.76, "O4": -0.76, "O5": -0.76}, "work_function_eV": {"the_layer_alone": 5.1, "with_it": 5.57}, "moment_of_the_cell_μB": {"the_layer_alone": 11.41, "with_it": 0.0}, "wavenumbers_cm-1": "120 122 160 202 243 244 284 423 425 436 506 645 646 654 667", "sum_of_the_atoms_moments_without_their_signs_μB": {"about": "Some moments are opposed, so a change in the cell's moment may be one of their order.", "the_layer_alone": 11.9, "with_it": 7.0}, "structure_Å": "Ru1 0.00 0.00 4.82; O2 -0.38 1.91 4.97; O3 1.91 0.38 4.97; O4 -1.91 -0.38 4.97; O5 0.38 -1.91 4.97; Ru(l) 0.44 -2.19 3.18; Ru(l) -0.44 2.19 3.18; Ru(l) 2.19 0.44 3.18; Ru(l) 0.00 0.00 1.68; Ru(l) -2.20 -0.44 3.18"}, "doubts": ["Some of these results are doubtful; see the notes after them."], "notes_on_the_results": {"doubts": ["RuO4* had the program's warning on its electronic state: changed order.", "On PET-MAD 19 of 112 starts of RuO4* broke up, so it may split as it lands. Its state is only the lowest that stayed whole.", "RuO4* on the clean face moves an atom of the slab by 0.77 Å, so it doesn't simply lie on the face as that was cut.", "The layer itself may not last. In rev-vdW-DF2 a structure of it in which a copy rose out of contact with the slab lay 0.42 eV lower, and was set aside.", "The layer alone has a moment in r²SCAN+rVV10 that differs from rev-vdW-DF2's by over 2 μB, so that energy may include the slab's own magnetism."]}, "run_times": ["a search for a fragment's layers with the learned potential PET-MAD (109 atoms): 1,472 s on 16 vCPUs (AMD EPYC).", "anneals by molecular dynamics, and relaxations with a learned potential, and not DFT (108 atoms): 94 s on one shared H100.", "relaxations with a learned potential, and not DFT, 2 runs (108 to 113 atoms): 1 to 28 s each on one shared H100.", "rev-vdW-DF2 relaxation of a slab in our DFT code, 6 runs (108 to 113 atoms): 149 to 1,271 s each on 16 vCPUs (AMD EPYC, Intel Xeon).", "rev-vdW-DF2 single point on a slab in our DFT code, with a search for lower electronic states, 3 runs (108 to 113 atoms): 185 to 2,666 s each on 32 vCPUs (AMD EPYC, Intel Xeon).", "a search for a fragment's poses with the learned potential PET-MAD (113 atoms): 947 s on 16 vCPUs (AMD EPYC).", "r²SCAN+rVV10 single point on a slab in our DFT code, with a search for lower electronic states, 2 runs (108 to 113 atoms): 234 to 433 s each on 32 vCPUs (AMD EPYC, Intel Xeon).", "optB88-vdW single point on a slab in our DFT code, with a search for lower electronic states, 2 runs (108 to 113 atoms): 193 to 267 s each on 32 vCPUs (AMD EPYC, Intel Xeon).", "RPBE single point on a slab in our DFT code, with a search for lower electronic states, 2 runs (108 to 113 atoms): 240 to 303 s each on 32 vCPUs (Intel Xeon).", "rev-vdW-DF2 single point on a slab in our DFT code, with a search for lower electronic states (108 atoms): 405 s on 16 vCPUs (Intel Xeon).", "rev-vdW-DF2 force constants of an adsorbate by finite differences in our DFT code (113 atoms): 976 s on 16 vCPUs (AMD EPYC)."]}